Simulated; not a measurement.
{"formula": "Zr2FeRu", "space_group": "P4/mmm", "property": "magnetic ordering temperature, exchange couplings and magnons", "method": {"name": "r²SCAN linear response, with a classical Monte Carlo", "program": "The DFT code and UppASD 6.0.2"}, "notes": ["The spins are turned slightly, with all the electrons free to relax, and the energy is mapped on E = −Σ J e·e over pairs of unit vectors, so a positive J favours parallel spins.", "The Curie–Weiss temperature is much rougher than an ordering temperature, and can have the wrong sign where couplings compete.", "A coupling's neighbours are the number of such pairs that an atom of its first site has, on average.", "The remaining notes are on the crystal's structure and ground state.", "r²SCAN puts the magnetic metals Cr, Fe and Co too low in energy beside many of their compounds, so one that has been made can seem unstable, most of all where that element is among its competing phases.", "r²SCAN can give a metal moments that are too large, or that the real one lacks, and can choose the wrong order."], "caution": "Some of these results are doubtful; see the notes after them.", "values": {"neel_temperature_K": 488, "mean_field_temperature_K": 642, "curie_weiss_temperature_K": 531, "model_keeps_the_order": true, "magnon_bandwidth_meV": 369, "fastest_magnon_speed_km_per_s": 42, "slowest_magnon_speed_km_per_s": 14, "mean_spins_by_hirshfeld_partitioning_μB": {"Fe": 1.29}, "chief_couplings": [{"pair": "Fe–Fe", "distance_Å": 3.23, "neighbours": 4, "spins": "parallel", "J_meV": 25.4}, {"pair": "Fe–Fe", "distance_Å": 4.57, "neighbours": 4, "spins": "parallel", "J_meV": -0.6}, {"pair": "Fe–Fe", "distance_Å": 6.47, "neighbours": 4, "spins": "parallel", "J_meV": 12.7}, {"pair": "Fe–Fe", "distance_Å": 7.18, "neighbours": 8, "spins": "opposed", "J_meV": -0.43}, {"pair": "Fe–Fe", "distance_Å": 9.7, "neighbours": 4, "spins": "parallel", "J_meV": 1.5}]}, "structure": {"cell": {"a": 3.233, "c": 6.415}, "sites": [["Zr", "2g", 0, 0, 0.2443], ["Fe", "1c", 0.5, 0.5, 0], ["Ru", "1d", 0.5, 0.5, 0.5]], "relaxed_in": "r²SCAN", "starting_structure": "a calculated one from the Alexandria database"}, "ground_state": {"method": "r²SCAN", "program": "dft", "energy_above_hull_meV_per_atom": 60, "magnetic_order": "antiferromagnetic"}, "notes_on_the_results": {"notes": ["In this calculation it is a metal. The moment on Zr (0.33 μB) counts as induced, and not as a spin. Induced moments are by Hirshfeld's partitioning. The spins of Fe are given the atoms' own moments, by Hirshfeld's partitioning, since the DFT code's figure for the moment that turns with each is much smaller, or of the other sign. The magnons depend on that choice, and are rough.", "All of one atom's couplings add up to: Fe +166 meV. In such a sum each counts as positive where it favours this order. The model fades them out between 12 and 24 Å, and each sum is of the faded ones, though the chief couplings are given whole. In the model, parallel spins lie 14 meV per spin above this order, with the structure held.", "In the model this order is stable against every small turn, so no spiral, canting or other order lies lower.", "The magnons are from linear spin-wave theory without anisotropy. The higher magnons would be broadened by the electrons' spin flips.", "The response is on a k-mesh of 648 points, with a smearing of 0.1 eV.", "A metal's distant couplings converge slowly. In our test on 142 metals of up to 16 atoms, by the force theorem, a k-mesh 1.5 times as fine, with the couplings faded out by 36 Å, changed the mean-field temperature by a median 1%. It changed those stiffnesses and magnon speeds that we would give as values by a median 3%, and one in ten by over 14%, and it reversed the order's stability against small turns in 9 of the metals."]}, "run_times": {"this_property": ["r²SCAN single point (8 atoms, 144 k-points, spin-polarised, light settings): 11 s on 4 vCPUs (AMD EPYC).", "r²SCAN single point with exchange couplings (8 atoms, 648 k-points, spin-polarised): 12 min on 4 vCPUs (Intel Xeon).", "UppASD, classical Heisenberg Monte Carlo temperature scan with the model's ground state and spin waves (2 spins and 862 couplings per cell, supercells of some thousands of spins): 12 min on 2 vCPUs (AMD EPYC).", "Together these used 72 vCPU-minutes."]}}